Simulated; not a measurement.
{"formula": "CsDyZnTe3", "space_group": "Cmcm", "property": "the band gap in LAK, TASK, mTASK or HLE17, semilocal stand-ins for a hybrid", "method": {"name": "a meta-GGA made for gaps, starting from the crystal as relaxed in r²SCAN+rVV10", "program": "VASP 6.6.1", "settings": {"functional": "LAK"}, "run_in": "LAK", "in_general": "Each meta-GGA is self-consistent on the ground state's structure and magnetic order, without spin–orbit coupling. Against measured gaps, our mean signed errors for s–p semiconductors and for insulators over 4.5 eV were: TASK +0.1 and −0.5 eV, mTASK +0.4 and +0.5, LAK −0.2 and −2.4, HLE17 −0.3 and −1.7, and r²SCAN −0.6 and −2.5. All were low for oxides with empty d shells, and TASK averaged −0.7 in oxides and fluorides. VASP gives the levels, and our own scripts find the band edges. Any check in GPAW calls Libxc through a wrapper of our own for LAK and HLE17, and makes some of its PAW files afresh.", "caveats": ["Our PAW files hold the 4f electrons of Dy in the core, as those of a trivalent ion, so its 4f moments and levels are left out unless a method treats that shell by name."]}, "values": {"band_gap_in_LAK_in_eV": 1.8, "excess_of_the_least_direct_gap_over_the_band_gap_in_LAK_in_eV": 0.02}, "structure": {"cell": {"a": 4.376, "b": 16.74, "c": 11.604}, "sites": [["Cs", "4c", 0, 0.2556, 0.25], ["Dy", "4a", 0, 0, 0], ["Zn", "4c", 0, 0.5402, 0.25], ["Te", "4c", 0, 0.9419, 0.25], ["Te", "8f", 0, 0.377, 0.557]], "relaxed_in": "r²SCAN+rVV10", "starting_structure": "a measured one from the Crystallography Open Database"}, "notes_on_the_results": {"notes": ["Band gap in LAK, by VASP, on the structure that r²SCAN+rVV10 gave: 1.80 eV, indirect, from Γ to the zone-boundary point k = (0, 1, 0). The least direct gap is 1.82 eV, at Γ. Here k is in the reciprocal axes of the conventional cell.", "Band gap in r²SCAN+rVV10 itself, by our DFT code in the ground state: 1.69 eV, direct, at Γ."]}, "run_times": {"this_calculation": ["VASP, LAK ground state and band-edge search (12 atoms, 24 k-points): 4.0 min on 16 vCPUs (Intel Xeon)."]}}